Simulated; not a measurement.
{"formula": "C13H16O4", "space_group": "P-1", "property": "electric field gradients and quadrupole couplings", "method": {"name": "r²SCAN+rVV10", "program": "dft", "known_error": "In our tests on 74 crystals, 83 quadrupole couplings of various elements lay typically 10% from the measured ones, and within 25% four times in five, though small ones can be far off."}, "notes": ["The gradients are for atoms at rest. Vzz is the tensor's principal value of largest size. A coupling is the size of eQVzz/h, for the isotope's tabulated quadrupole moment Q (Stone, IAEA, INDC(NDS)-0833, 2021). A site's number counts its element's sites in the structure's order.", "Our tests had no ²H. Where water or a CH₃, NH₃ or NH₄ group turns, a measured coupling is an average, and can be far smaller.", "The remaining notes are on the crystal's structure and ground state.", "In a crystal of molecules, the gap in r²SCAN+rVV10 was typically 35 to 45% narrower than by G₀W₀ in our tests."], "caution": "Some of these results are doubtful; see the notes after them.", "values": {"sites": {"C1": {"Vzz_1e21_V_per_m2": -3.07, "asymmetry": 0.26}, "C2": {"Vzz_1e21_V_per_m2": 4.64, "asymmetry": 0.03}, "C3": {"Vzz_1e21_V_per_m2": 0.44, "asymmetry": 0.97}, "C4": {"Vzz_1e21_V_per_m2": -3.11, "asymmetry": 0.23}, "C5": {"Vzz_1e21_V_per_m2": 2.31, "asymmetry": 0.08}, "C6": {"Vzz_1e21_V_per_m2": -1.74, "asymmetry": 0.67}, "C7": {"Vzz_1e21_V_per_m2": 2.69, "asymmetry": 0.61}, "C8": {"Vzz_1e21_V_per_m2": 1.91, "asymmetry": 0.34}, "C9": {"Vzz_1e21_V_per_m2": -1.5, "asymmetry": 0.93}, "C10": {"Vzz_1e21_V_per_m2": 2.85, "asymmetry": 0.05}, "C11": {"Vzz_1e21_V_per_m2": 0.49, "asymmetry": 0.54}, "C12": {"Vzz_1e21_V_per_m2": -3.51, "asymmetry": 0.84}, "C13": {"Vzz_1e21_V_per_m2": 4.95, "asymmetry": 0.02}, "H1": {"Vzz_1e21_V_per_m2": 2.58, "asymmetry": 0.08, "isotope": "2H", "quadrupole_coupling_size_MHz": 0.178, "highest_NQR_line_MHz": 0.137}, "H2": {"Vzz_1e21_V_per_m2": 2.79, "asymmetry": 0.03, "isotope": "2H", "quadrupole_coupling_size_MHz": 0.192, "highest_NQR_line_MHz": 0.146}, "H3": {"Vzz_1e21_V_per_m2": 2.92, "asymmetry": 0.06, "isotope": "2H", "quadrupole_coupling_size_MHz": 0.202, "highest_NQR_line_MHz": 0.154}, "H4": {"Vzz_1e21_V_per_m2": 2.75, "asymmetry": 0.02, "isotope": "2H", "quadrupole_coupling_size_MHz": 0.19, "highest_NQR_line_MHz": 0.143}, "H5": {"Vzz_1e21_V_per_m2": 2.74, "asymmetry": 0.03, "isotope": "2H", "quadrupole_coupling_size_MHz": 0.19, "highest_NQR_line_MHz": 0.144}, "H6": {"Vzz_1e21_V_per_m2": 2.54, "asymmetry": 0.08, "isotope": "2H", "quadrupole_coupling_size_MHz": 0.176, "highest_NQR_line_MHz": 0.135}, "H7": {"Vzz_1e21_V_per_m2": 3.52, "asymmetry": 0.13, "isotope": "2H", "quadrupole_coupling_size_MHz": 0.243, "highest_NQR_line_MHz": 0.19}, "H8": {"Vzz_1e21_V_per_m2": 2.92, "asymmetry": 0.08, "isotope": "2H", "quadrupole_coupling_size_MHz": 0.202, "highest_NQR_line_MHz": 0.156}, "H9": {"Vzz_1e21_V_per_m2": 2.85, "asymmetry": 0.09, "isotope": "2H", "quadrupole_coupling_size_MHz": 0.197, "highest_NQR_line_MHz": 0.152}, "H10": {"Vzz_1e21_V_per_m2": 2.74, "asymmetry": 0.03, "isotope": "2H", "quadrupole_coupling_size_MHz": 0.189, "highest_NQR_line_MHz": 0.143}, "H11": {"Vzz_1e21_V_per_m2": 2.79, "asymmetry": 0.09, "isotope": "2H", "quadrupole_coupling_size_MHz": 0.193, "highest_NQR_line_MHz": 0.149}, "H12": {"Vzz_1e21_V_per_m2": 2.81, "asymmetry": 0.03, "isotope": "2H", "quadrupole_coupling_size_MHz": 0.194, "highest_NQR_line_MHz": 0.147}, "H13": {"Vzz_1e21_V_per_m2": 2.72, "asymmetry": 0.09, "isotope": "2H", "quadrupole_coupling_size_MHz": 0.188, "highest_NQR_line_MHz": 0.146}, "H14": {"Vzz_1e21_V_per_m2": 2.89, "asymmetry": 0.05, "isotope": "2H", "quadrupole_coupling_size_MHz": 0.2, "highest_NQR_line_MHz": 0.152}, "H15": {"Vzz_1e21_V_per_m2": 2.76, "asymmetry": 0.1, "isotope": "2H", "quadrupole_coupling_size_MHz": 0.191, "highest_NQR_line_MHz": 0.148}, "H16": {"Vzz_1e21_V_per_m2": 2.79, "asymmetry": 0.03, "isotope": "2H", "quadrupole_coupling_size_MHz": 0.193, "highest_NQR_line_MHz": 0.146}, "O1": {"Vzz_1e21_V_per_m2": 16.8, "asymmetry": 0.64, "Vzz_axis": "at 30° to its shortest bond (to C)", "isotope": "17O", "quadrupole_coupling_size_MHz": 10.4, "highest_NQR_line_MHz": 2.91}, "O2": {"Vzz_1e21_V_per_m2": 15.3, "asymmetry": 0.74, "Vzz_axis": "at 44° to the line to its nearest atom, an H", "isotope": "17O", "quadrupole_coupling_size_MHz": 9.48, "highest_NQR_line_MHz": 2.62}, "O3": {"Vzz_1e21_V_per_m2": 16.0, "asymmetry": 0.36, "Vzz_axis": "at 34° to its shortest bond (to C)", "isotope": "17O", "quadrupole_coupling_size_MHz": 9.87, "highest_NQR_line_MHz": 2.89}, "O4": {"Vzz_1e21_V_per_m2": -14.1, "asymmetry": 0.19, "Vzz_axis": "at 89° to its shortest bond (to C)", "isotope": "17O", "quadrupole_coupling_size_MHz": 8.75, "highest_NQR_line_MHz": 2.61}}}, "structure": {"cell": {"a": 7.465, "b": 8.074, "c": 10.933, "alpha": 104.93, "beta": 97.76, "gamma": 113.43}, "sites": [["C", "2i", 0.0395, 0.2475, 0.2606], ["C", "2i", 0.0339, 0.2959, 0.9382], ["C", "2i", 0.0181, 0.3411, 0.6792], ["C", "2i", 0.0334, 0.7933, 0.8752], ["C", "2i", 0.0745, 0.8692, 0.678], ["C", "2i", 0.2087, 0.4378, 0.9093], ["C", "2i", 0.2032, 0.4618, 0.7928], ["C", "2i", 0.2216, 0.9479, 0.9455], ["C", "2i", 0.2642, 0.0243, 0.7486], ["C", "2i", 0.3368, 0.0619, 0.8821], ["C", "2i", 0.382, 0.6027, 0.7658], ["C", "2i", 0.392, 0.1455, 0.6841], ["C", "2i", 0.4289, 0.1866, 0.4806], ["H", "2i", -0.0013, 0.1473, 0.8825], ["H", "2i", -0.0105, 0.5852, 0.3909], ["H", "2i", 0.0158, 0.837, 0.5743], ["H", "2i", 0.0218, 0.2076, 0.6267], ["H", "2i", 0.1222, 0.6996, 0.2905], ["H", "2i", 0.1042, 0.6863, 0.0838], ["H", "2i", 0.2743, 0.4827, 0.2815], ["H", "2i", 0.2795, 0.9784, 0.0492], ["H", "2i", 0.346, 0.5186, 0.9898], ["H", "2i", 0.3535, 0.7209, 0.7525], ["H", "2i", 0.3501, 0.1004, 0.3779], ["H", "2i", 0.408, 0.5348, 0.6742], ["H", "2i", 0.4186, 0.8008, 0.4953], ["H", "2i", 0.4842, 0.1804, 0.9358], ["H", "2i", 0.4367, 0.3289, 0.5006], ["H", "2i", 0.5205, 0.6615, 0.8443], ["O", "2i", 0.0929, 0.3276, 0.0758], ["O", "2i", 0.2192, 0.3986, 0.3314], ["O", "2i", 0.3083, 0.0864, 0.5544], ["O", "2i", 0.4419, 0.7172, 0.2599]], "relaxed_in": "r²SCAN+rVV10", "starting_structure": "a measured one from the Crystallography Open Database"}, "ground_state": {"method": "r²SCAN+rVV10", "program": "dft", "energy_above_hull_meV_per_atom": 186, "magnetic_order": "none"}, "notes_on_the_results": {"notes": ["By Löwdin's projections, O1's p orbital along the axis of Vzz holds 1.26 electrons, and the two across it 1.72 each on average; O2's p orbital along the axis of Vzz holds 1.33 electrons, and the two across it 1.77 each on average; O3's p orbital along the axis of Vzz holds 1.27 electrons, and the two across it 1.71 each on average. These counts move charge from anions to cations, so they compare only between sites with like neighbours, and to about 0.03 electron. In our tests such counts followed large changes of a gradient, but not always those of about 10%.", "Where the asymmetry is near 1, Vzz's sign and axis say little.", "The remaining notes are on the crystal's structure and ground state.", "Its volume ends 10% smaller than in the measured structure from which it began. The calculation leaves out thermal and zero-point expansion."]}, "run_times": {"this_property": ["r²SCAN+rVV10 single point with electric field gradients (66 atoms, 75 k-points): 18 s on 16 vCPUs (AMD EPYC).", "r²SCAN+rVV10 single point (66 atoms, 75 k-points): 77 s on 16 vCPUs (Intel Xeon).", "Together these used 25 vCPU-minutes."]}}